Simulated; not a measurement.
{"formula": "YbCdP2O7", "space_group": "P-1", "property": "orbital make-up of the electronic states", "method": {"name": "r²SCAN, with Löwdin's projections of the states", "program": "our DFT code", "known_error": "In our tests on 61 crystals, our DFT code and VASP agreed within 0.05 eV on a centre and 1 point on a share nine times in ten, but another choice of orbitals often changes a share by 10 to 60% of itself, and typically moves a centre by 0.1 eV, or by 0.3 for an early metal's d and 0.7 for a metal's p."}, "notes": ["Our DFT code projects the states on free atoms' orbitals, made orthogonal by Löwdin's method, and our own script averages over energy, so counts and shares are approximate.", "A shell's centre is the mean energy of the middle 80% of its filled states, over all its element's atoms, and its marks are the means around their 10% and 90% points. Its count includes its share of the bonds, so a formally empty shell has one too.", "In our tests against measurement (in arXiv:1505.05245 and arXiv:2007.11150), r²SCAN put the d states of Zn and Cd 1.6 to 3.2 eV too high.", "Energies are from the Fermi level, and states are counted down to −12 eV, or −17 for Cd 4d. A shell may have gaps between its marks, so its centre is a mean and needn't be a level. Weight in a distant band can pull a mark far out, and the centre too.", "Densities of states are of both spins, and are converged to about 5%, except beside narrow peaks and in dips. Those at the Fermi level are averaged over about 0.1 eV, so beside a steep edge they take in its tail.", "The rest of the states lies in shells that aren't named, such as most elements' outer s, or in no orbital, as between the atoms. Most metals' empty p shells aren't projected on, so their neighbours' counts and shares take in part of that weight.", "The d shell of Yb is wide enough to take in part of the neighbours' states, so its weight in the filled states and at the Fermi level can be too high.", "These states are calculated without spin–orbit coupling, which would split Yb 4f.", "The remaining notes are on the crystal's structure and ground state.", "r²SCAN binds trivalent Yb too weakly, by about 0.6 eV for each Yb atom beyond its usual error, and divalent YbCl₂ by 0.4, in our tests against measurement.", "r²SCAN can give a metal moments that are too large, or that the real one lacks, and can choose the wrong order."], "caution": "Some of these results are doubtful; see the notes after them.", "values": {"filled_shells": {"Yb 5d": {"electrons_per_atom": 0.8, "centre_eV": -8.18, "lower_mark_eV": -10.8, "upper_mark_eV": -5.7}, "Yb 4f": {"electrons_per_atom": 13.8, "centre_eV": -0.26, "lower_mark_eV": -0.4, "upper_mark_eV": -0.1}, "Cd 4d": {"electrons_per_atom": 10.0, "centre_eV": -10.74, "lower_mark_eV": -11.6, "upper_mark_eV": -8.9}, "P 3p": {"electrons_per_atom": 1.0, "centre_eV": -9.66, "lower_mark_eV": -11.4, "upper_mark_eV": -7.2}, "O 2p": {"electrons_per_atom": 4.7, "centre_eV": -7.47, "lower_mark_eV": -10.5, "upper_mark_eV": -5.5}}, "states_at_the_fermi_level_per_eV_per_atom": null, "mean_states_per_eV_per_atom_in_ranges_from_the_fermi_level": {"−1.5 to 0 eV": 0.85, "−0.3 to 0 eV": null, "0 to 0.3 eV": 0.081, "0 to 1.5 eV": 0.1}, "shares_at_the_fermi_level_percent": {"Yb 4f": 95, "O 2p": 1, "the rest": 4}, "states_at_the_fermi_level_per_eV_per_atom_of_its_element": null}, "structure": {"cell": {"a": 6.691, "b": 6.689, "c": 6.578, "alpha": 66.19, "beta": 88.37, "gamma": 84.83}, "sites": [["Yb", "2i", 0.1177, 0.2466, 0.3013], ["Cd", "2i", 0.3558, 0.3876, 0.7383], ["P", "2i", 0.1426, 0.7427, 0.2201], ["P", "2i", 0.3681, 0.8683, 0.8028], ["O", "2i", 0.0192, 0.356, 0.8623], ["O", "2i", 0.0639, 0.8826, 0.3411], ["O", "2i", 0.2446, 0.7149, 0.752], ["O", "2i", 0.2586, 0.904, 0.0117], ["O", "2i", 0.298, 0.5515, 0.3528], ["O", "2i", 0.3619, 0.1004, 0.6247], ["O", "2i", 0.4214, 0.2355, 0.1133]], "relaxed_in": "r²SCAN", "starting_structure": "a guess, made by putting other elements into another crystal's structure, and relaxing or resizing it with learned potentials"}, "ground_state": {"method": "r²SCAN", "program": "our DFT code", "energy_above_hull_meV_per_atom": 56, "magnetic_order": "ferromagnetic", "kind_of_order_is_decided_in_this_method": false}, "notes_on_the_results": {"notes": ["What a shell has below the lowest energy that is counted, as in the 2s bands of N, O and F, is left out, so its count can be short. That limit may run through a band here, so the marks and centres of P 3p and O 2p may depend on it.", "No value is given for the states at the Fermi level, since the states vary too steeply with energy there for an average to describe them.", "No mean is given from −0.3 to 0 eV, since so many states lie near the range's far end that the table's steps of 0.05 eV, with a slight error in the Fermi level, could change it by over a tenth.", "Within 1.5 eV of the Fermi level the density of states, per eV and atom and averaged over about 0.1 eV, is highest (4.06) at −0.30 eV. It stays above half of that from −0.42 to −0.12 eV. Unaveraged, it is under 0.002, as in a gap or a very light band, from about −4.89 to −0.64 eV.", "The remaining notes are on the crystal's structure and ground state.", "The magnetic order is undecided, since no order with opposed spins was tried.", "r²SCAN puts ytterbium's filled 4f states too high, which often closes a gap, and then makes its magnetic order unreliable. In that functional the crystal's electrons nearly fill whole bands, so the real one may well be a semiconductor.", "Its moment on Yb probably comes from its 4f states lying too high, since divalent Yb has none."]}, "run_times": {"this_property": ["Our DFT code, r²SCAN single point with density of states (22 atoms, 6×6×6 k-mesh, 1,210-point k-mesh for the density of states, spin-polarised): 7.8 min on 16 vCPUs (AMD EPYC)."]}}